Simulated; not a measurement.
{"formula": "BaYF5", "space_group": "P2_1/m", "property": "electric field gradients and quadrupole couplings", "method": {"name": "r²SCAN", "program": "dft", "known_error": "In our tests on 74 crystals, 83 quadrupole couplings of various elements lay typically 10% from the measured ones, and within 25% four times in five, though small ones can be far off."}, "notes": ["The gradients are for atoms at rest. Vzz is the tensor's principal value of largest size. A coupling is the size of eQVzz/h, for the isotope's tabulated quadrupole moment Q (Stone, IAEA, INDC(NDS)-0833, 2021). A site's number counts its element's sites in the structure's order.", "The remaining notes are on the crystal's structure and ground state.", "The gap of a halide in r²SCAN is typically 25 to 35% too narrow, by our tests."], "caution": "Some of these results are doubtful; see the notes after them.", "values": {"sites": {"Ba1": {"Vzz_1e21_V_per_m2": 11.2, "asymmetry": 0.16, "Vzz_axis": "at 55° to its shortest bond (to F)", "isotope": "137Ba", "quadrupole_coupling_size_MHz": 63.8, "highest_NQR_line_MHz": 32.0}, "Ba2": {"Vzz_1e21_V_per_m2": 4.5, "asymmetry": 0.5, "Vzz_axis": "at 67° to its shortest bond (to F)", "isotope": "137Ba", "quadrupole_coupling_size_MHz": 25.7, "highest_NQR_line_MHz": 13.4}, "Y1": {"Vzz_1e21_V_per_m2": -9.77, "asymmetry": 0.3}, "Y2": {"Vzz_1e21_V_per_m2": -4.57, "asymmetry": 0.58}, "F1": {"Vzz_1e21_V_per_m2": 2.89, "asymmetry": 0.19}, "F2": {"Vzz_1e21_V_per_m2": 1.29, "asymmetry": 0.45}, "F3": {"Vzz_1e21_V_per_m2": -4.37, "asymmetry": 0.91}, "F4": {"Vzz_1e21_V_per_m2": 3.58, "asymmetry": 0.22}, "F5": {"Vzz_1e21_V_per_m2": -2.77, "asymmetry": 0.7}, "F6": {"Vzz_1e21_V_per_m2": -2.54, "asymmetry": 0.8}, "F7": {"Vzz_1e21_V_per_m2": -4.63, "asymmetry": 0.68}}}, "structure": {"cell": {"a": 7.56, "b": 7.556, "c": 7.975, "beta": 91.12}, "sites": [["Ba", "2e", 0.1406, 0.25, 0.0343], ["Ba", "2e", 0.6675, 0.25, 0.763], ["Y", "2e", 0.2127, 0.25, 0.5203], ["Y", "2e", 0.6883, 0.25, 0.2419], ["F", "2e", 0.0225, 0.25, 0.723], ["F", "2e", 0.4843, 0.25, 0.047], ["F", "2e", 0.5146, 0.25, 0.4604], ["F", "2e", 0.9342, 0.25, 0.3895], ["F", "4f", 0.1783, 0.5844, 0.9559], ["F", "4f", 0.2322, 0.0616, 0.316], ["F", "4f", 0.3405, 0.0462, 0.6904]], "relaxed_in": "r²SCAN", "starting_structure": "a calculated one from the Alexandria database"}, "ground_state": {"method": "r²SCAN", "program": "dft", "energy_above_hull_meV_per_atom": 62, "magnetic_order": "none"}, "notes_on_the_results": {"notes": ["Where the asymmetry is near 1, Vzz's sign and axis say little.", "The remaining notes are on the crystal's structure and ground state.", "Another structure of this formula, one from the Materials Project in space group C2/c, lies 54 meV per atom below the crystal."]}, "run_times": {"this_property": ["r²SCAN single point with electric field gradients (28 atoms, 90 k-points): 12 s on 16 vCPUs (AMD EPYC)."]}}